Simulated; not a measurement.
{"formula": "TaFeNi2", "space_group": "P4/mmm", "property": "optical response and colour of a metal", "method": {"name": "r²SCAN", "program": "dft", "known_error": "In our tests on 21 metals, its reflectance near 633 nm missed the measured one by 4 percentage points in the median, but by 19 to 28 in copper, TiN and AuAl₂, and in an earlier test by 38 in VN."}, "notes": ["The spectrum is that of independent particles, without local fields or spin–orbit coupling. The free electrons' damping isn't calculated, but taken as 0.1 eV. The transitions between bands are smeared by 0.1 eV, and their lifetimes, which would smooth peaks and dips, are left out.", "A reflectance is a flat surface's at normal incidence, and the colour is that of its mirror reflection in daylight. They and ε are means over polarisations. The film is free-standing and has that mean ε, and the sunlight is AM1.5G. The sphere is far smaller than the wavelength, and a value for a range is a mean over photon energy. The dip is the lowest clear local minimum from 390 to 750 nm, and its place is only rough.", "These are the figures of the magnetic order that is given, and can change much with that order. The plasma energy and colour can be far off if the moments are false.", "The lowest plasmon is taken as the first energy at which ε₁ rises through zero with an ε₂ under 2, or under 5 if that zero is sharp. The strongest peak of energy loss can lie far higher. Over 8 eV ε₁ often grazes zero, so the plasmon can be many eV wide, and another zero could have counted. Its energy hasn't been tested against measurement.", "The remaining notes are on the crystal's structure and ground state.", "r²SCAN puts the magnetic metals Cr, Fe and Co too low in energy beside many of their compounds, so one that has been made can seem unstable, most of all where that element is among its competing phases.", "r²SCAN can give a metal moments that are too large, or that the real one lacks, and can choose the wrong order."], "structure": {"cell": {"a": 3.635, "c": 3.694}, "sites": [["Ta", "1a", 0, 0, 0], ["Fe", "1c", 0.5, 0.5, 0], ["Ni", "2e", 0, 0.5, 0.5]], "relaxed_in": "r²SCAN", "starting_structure": "a calculated one from the Alexandria database"}, "values": {"unscreened_plasma_energy_of_free_electrons_eV": 3.49, "polarisation_of_plasmon_and_onset": "none, as they are those of the mean ε", "lowest_plasmon_eV": 16.78, "interband_onset_eV": null, "reflectance_percent": {"450 nm": 57, "550 nm": 62, "633 nm": 57, "650 nm": 56}, "permittivity_at_633_nm": {"ε1": 13, "ε2": 32}, "dip_in_reflectance": {"wavelength_nm": 470, "reflectance_percent": 56}, "interband_ε2": {"0.5 eV": 44, "0.75 eV": 36, "1 eV": 32, "1.25 eV": 31, "1.5 eV": 37, "2 eV": 33, "3 eV": 27, "5 eV": 9.8}, "colour_CIELAB": {"L*": 82, "a*": -2, "b*": 2, "C*": 3}, "sunlight_absorbed_by_an_opaque_piece_percent": 41, "daylight_through_a_10_nm_film_percent": 12, "width_of_hyperbolic_range_eV": 0.0, "absorption_of_a_small_sphere_in_water_um2_per_um3": {"400 to 700 nm": 8.5, "700 to 1350 nm": 3.2}, "mean_interband_ε2_from_800_to_2500_nm": 34}, "ground_state": {"method": "r²SCAN", "program": "dft", "energy_above_hull_meV_per_atom": 118, "magnetic_order": "ferromagnetic"}, "notes_on_the_results": {"notes": ["The mean ε₁ first rises through zero at 0.61 eV, but with an ε₂ of 43 that is too damped to count as a plasmon. The lowest zero that is sharp, or has little loss, is the plasmon at 16.78 eV.", "The mean ε₂ of the transitions between bands is already over 1 at 0.3 eV, the lowest energy that is looked at, so no onset is given. A clear window, in which it stays under 1 just above the plasmon, is looked for only where the plasmon lies under 5 eV.", "The absorption of a small sphere of it in water has no strong, clear peak between 0.5 and 5 eV, but rises to 53 μm² per μm³ by 5 eV. The sphere's plasmon needs ε₁ near −3.5 and a small ε₂.", "From 2.27 eV to 2.46 eV, ε₁ is negative for one polarisation and positive for another, and that is the widest of several such stretches. But to count as hyperbolic it has to be larger in size than ε₂ in both, and no such range is 0.05 eV wide. Within that stretch it comes nearest at 2.30 eV, where ε is 0.95 + 33i across c and −1.1 + 32i along c.", "The remaining notes are on the crystal's structure and ground state.", "Another structure of this formula, one built by analogy with a form of TaCoNi₂, in space group Amm2, lies 23 meV per atom below the crystal."]}, "run_times": {"this_property": ["r²SCAN single point with independent-particle optics (4 atoms, 4,500 k-points, 2,250-point k-mesh for the optics, 71 bands, k·p interpolation between the k-points, spin-polarised): 2.5 min on 4 vCPUs (Intel Xeon)."]}}